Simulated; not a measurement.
{"material": "amorphous Y₁O₁.₀₉N₀.₂₇ on 4H-SiC", "family": "amorphous insulators on GaN and silicon carbide", "design": {"channel": "4H-SiC", "host": "Y", "guest": null, "share": 0.3, "nitrogen": 0.2}, "what": "one periodic stack of amorphous Y₁O₁.₀₉N₀.₂₇ and 4H-SiC(0001), with two interfaces", "formula": "Y39C120H24N13O51Si120", "method": "Quenched from the melt with the learned potential PET-MAD, and partly relaxed in r²SCAN with the channel's inner planes held. The barriers use this stack's line-up, HSE06 edges for the channel, and dielectric-dependent PBE0 edges for the vibrating glass. The channel is two mirrored halves, whose backs are capped with hydrogen and face each other across a gap.", "check_against_measurements": {"summary": "Barriers for holes were compared with 18 photoemission values from three groups, mostly of simple oxides on GaN. A change of insulator within one group's values was 0.63 eV off, against 1.03 eV for predicting no change, but among the metal oxides alone it was hardly better than predicting no change. Barriers for electrons failed the same check (1.6 eV off, no better than no change), and oxynitrides, the interface's own dipole and the other properties are unchecked.", "properties": {"barrier for holes": {"bar": "missed, with an error in a change of 0.63 eV, where 0.5 was allowed and predicting no change gives 1.03", "least_change_taken_as_resolved": "0.65 eV"}}, "failed": {"barrier for electrons": "an error in a change of 1.63 eV, against a bar of 0.50 and 1.60 for predicting no change"}}, "known_limit": "Against 12 measured cases on GaN and SiC, ten of this method's conduction edges were within about 0.8 eV, as often high as low. MgO's was about 3 eV too low, and that of an oxide of Al and Ti 1.5 eV too high. So a change in the barrier for electrons between insulators was no better than predicting none.", "caveats": ["By our own rule, a cell is partly crystallised if its cations' strongest Bragg peak is over half a perfect crystal's. Glassy ones have 0.15 to 0.4 of it, and some lie between.", "The hybrid's gaps of these glasses can miss those of real films by about 2 eV either way. Silica's is 9.9 eV against a measured 8.9 (Afanas'ev and Stesmans, 2000), and MgO's barriers on GaN are 2.3 eV for holes and 0.1 for electrons, against a measured 1.2 and 2.8 (Supardan and colleagues, 2019)."], "quench_ps": 13.8, "partly_crystallised": false, "strongest_bragg_peak_of_the_cations": 0.328, "barriers_ev": {"electrons": -0.221, "holes": 0.884}, "r2scan_gap_at_one_k_point_ev": 1.389, "largest_force_left_ev_angstrom": 0.076, "structure_from_learned_potential": {"lattice_angstrom": [[9.228, 5.328, 0.0], [-9.228, 5.328, 0.0], [0.0, 0.0, 47.166]], "sites_fractional": [["Si", 0.0009, 0.5024, 0.581], ["Si", 0.1702, 0.8379, 0.5822], ["Si", 0.9988, 0.0011, 0.5744], ["Si", 0.1614, 0.3314, 0.5831], ["Si", 0.3309, 0.6659, 0.5808], ["Si", 0.3345, 0.1701, 0.5804], ["Si", 0.499, 0.502, 0.582], ["Si", 0.6834, 0.8362, 0.5858], ["Si", 0.5039, 0.996, 0.5816], ["Si", 0.6598, 0.3263, 0.5812], ["Si", 0.8244, 0.6523, 0.5813], ["Si", 0.8314, 0.1704, 0.5813], ["C", 0.1666, 0.6708, 0.5677], ["C", 0.336, 0.0014, 0.5683], ["C", 0.1665, 0.1681, 0.5675], ["C", 0.3288, 0.497, 0.5685], ["C", 0.506, 0.8301, 0.5693], ["C", 0.4988, 0.3355, 0.5673], ["C", 0.6674, 0.6665, 0.5685], ["C", 0.8339, 0.0035, 0.5675], ["C", 0.6641, 0.1634, 0.5672], ["C", 0.8306, 0.4933, 0.5673], ["C", 0.9966, 0.8296, 0.5693], ["C", 0.0002, 0.3348, 0.568], ["Si", 0.167, 0.6677, 0.5278], ["Si", 0.3345, 0.0, 0.528], ["Si", 0.167, 0.168, 0.527], ["Si", 0.3323, 0.4994, 0.5282], ["Si", 0.5019, 0.8325, 0.5287], ["Si", 0.5003, 0.3341, 0.5277], ["Si", 0.6661, 0.6666, 0.5284], ["Si", 0.832, 0.0002, 0.5273], ["Si", 0.666, 0.1661, 0.5277], ["Si", 0.8322, 0.4983, 0.5277], ["Si", 0.9992, 0.832, 0.5275], ["Si", 0.0003, 0.334, 0.528], ["C", 0.1667, 0.5, 0.5144], ["C", 0.3333, 0.8333, 0.5144], ["C", 0.1667, 1.0, 0.5144], ["C", 0.3333, 0.3333, 0.5144], ["C", 0.5, 0.6667, 0.5144], ["C", 0.5, 0.1667, 0.5144], ["C", 0.6667, 0.5, 0.5144], ["C", 0.8333, 0.8333, 0.5144], ["C", 0.6667, 1.0, 0.5144], ["C", 0.8333, 0.3333, 0.5144], ["C", 0.0, 0.6667, 0.5144], ["C", 0.0, 0.1667, 0.5144], ["Si", 0.1667, 0.5, 0.4742], ["Si", 0.3333, 0.8333, 0.4742], ["Si", 0.1667, 1.0, 0.4742], ["Si", 0.3333, 0.3333, 0.4742], ["Si", 0.5, 0.6667, 0.4742], ["Si", 0.5, 0.1667, 0.4742], ["Si", 0.6667, 0.5, 0.4742], ["Si", 0.8333, 0.8333, 0.4742], ["Si", 0.6667, 1.0, 0.4742], ["Si", 0.8333, 0.3333, 0.4742], ["Si", 0.0, 0.6667, 0.4742], ["Si", 0.0, 0.1667, 0.4742], ["C", 0.1667, 0.6667, 0.4609], ["C", 0.3333, 0.0, 0.4609], ["C", 0.1667, 0.1667, 0.4609], ["C", 0.3333, 0.5, 0.4609], ["C", 0.5, 0.8333, 0.4609], ["C", 0.5, 0.3333, 0.4609], ["C", 0.6667, 0.6667, 0.4609], ["C", 0.8333, 0.0, 0.4609], ["C", 0.6667, 0.1667, 0.4609], ["C", 0.8333, 0.5, 0.4609], ["C", 0.0, 0.8333, 0.4609], ["C", 0.0, 0.3333, 0.4609], ["Si", 0.1667, 0.6667, 0.4209], ["Si", 0.3333, 0.0, 0.4209], ["Si", 0.1667, 0.1667, 0.4209], ["Si", 0.3333, 0.5, 0.4209], ["Si", 0.5, 0.8333, 0.4209], ["Si", 0.5, 0.3333, 0.4209], ["Si", 0.6667, 0.6667, 0.4209], ["Si", 0.8333, 0.0, 0.4209], ["Si", 0.6667, 0.1667, 0.4209], ["Si", 0.8333, 0.5, 0.4209], ["Si", 0.0, 0.8333, 0.4209], ["Si", 0.0, 0.3333, 0.4209], ["C", 1.0, 0.5, 0.4076], ["C", 0.1667, 0.8333, 0.4076], ["C", 0.0, 0.0, 0.4076], ["C", 0.1667, 0.3333, 0.4076], ["C", 0.3333, 0.6667, 0.4076], ["C", 0.3333, 0.1667, 0.4076], ["C", 0.5, 0.5, 0.4076], ["C", 0.6667, 0.8333, 0.4076], ["C", 0.5, 1.0, 0.4076], ["C", 0.6667, 0.3333, 0.4076], ["C", 0.8333, 0.6667, 0.4076], ["C", 0.8333, 0.1667, 0.4076], ["Si", 1.0, 0.5, 0.3675], ["Si", 0.1667, 0.8333, 0.3675], ["Si", 0.0, 0.0, 0.3675], ["Si", 0.1667, 0.3333, 0.3675], ["Si", 0.3333, 0.6667, 0.3675], ["Si", 0.3333, 0.1667, 0.3675], ["Si", 0.5, 0.5, 0.3675], ["Si", 0.6667, 0.8333, 0.3675], ["Si", 0.5, 1.0, 0.3675], ["Si", 0.6667, 0.3333, 0.3675], ["Si", 0.8333, 0.6667, 0.3675], ["Si", 0.8333, 0.1667, 0.3675], ["C", 0.1667, 0.6667, 0.3541], ["C", 0.3333, 0.0, 0.3541], ["C", 0.1667, 0.1667, 0.3541], ["C", 0.3333, 0.5, 0.3541], ["C", 0.5, 0.8333, 0.3541], ["C", 0.5, 0.3333, 0.3541], ["C", 0.6667, 0.6667, 0.3541], ["C", 0.8333, 0.0, 0.3541], ["C", 0.6667, 0.1667, 0.3541], ["C", 0.8333, 0.5, 0.3541], ["C", 0.0, 0.8333, 0.3541], ["C", 0.0, 0.3333, 0.3541], ["H", 0.1667, 0.6667, 0.3314], ["H", 0.3333, 0.0, 0.3314], ["H", 0.1667, 0.1667, 0.3314], ["H", 0.3333, 0.5, 0.3314], ["H", 0.5, 0.8333, 0.3314], ["H", 0.5, 0.3333, 0.3314], ["H", 0.6667, 0.6667, 0.3314], ["H", 0.8333, 0.0, 0.3314], ["H", 0.6667, 0.1667, 0.3314], ["H", 0.8333, 0.5, 0.3314], ["H", 0.0, 0.8333, 0.3314], ["H", 0.0, 0.3333, 0.3314], ["Si", 0.9962, 0.5029, 0.9973], ["Si", 0.1672, 0.8383, 0.9991], ["Si", 0.9982, 0.9989, 0.0003], ["Si", 0.1678, 0.3339, 0.9988], ["Si", 0.3326, 0.6669, 0.9999], ["Si", 0.3299, 0.1659, 0.9998], ["Si", 0.5, 0.5013, 0.9995], ["Si", 0.6631, 0.8299, 0.9993], ["Si", 0.5007, 0.0036, 0.9955], ["Si", 0.6668, 0.341, 0.9997], ["Si", 0.837, 0.6721, 1.0], ["Si", 0.833, 0.1678, 0.0078], ["C", 0.1652, 0.6678, 0.0124], ["C", 0.3365, 0.0028, 0.0124], ["C", 0.1648, 0.1678, 0.0132], ["C", 0.3324, 0.4998, 0.0128], ["C", 0.4994, 0.8368, 0.012], ["C", 0.4975, 0.3336, 0.0131], ["C", 0.6662, 0.6668, 0.0134], ["C", 0.8304, 0.9985, 0.0135], ["C", 0.6657, 0.17, 0.012], ["C", 0.833, 0.5026, 0.0133], ["C", 0.0015, 0.8364, 0.0139], ["C", 0.0017, 0.336, 0.0124], ["Si", 0.1662, 0.6672, 0.0526], ["Si", 0.334, 1.0, 0.0526], ["Si", 0.1669, 0.167, 0.0532], ["Si", 0.3334, 0.4998, 0.0531], ["Si", 0.4992, 0.834, 0.0525], ["Si", 0.4996, 0.3338, 0.0532], ["Si", 0.6661, 0.6662, 0.0532], ["Si", 0.8327, 0.9988, 0.0541], ["Si", 0.6653, 0.1669, 0.0535], ["Si", 0.8336, 0.501, 0.053], ["Si", 0.0008, 0.8337, 0.0534], ["Si", 0.0013, 0.3348, 0.0536], ["C", 0.1667, 0.5, 0.0666], ["C", 0.3333, 0.8333, 0.0666], ["C", 0.1667, 1.0, 0.0666], ["C", 0.3333, 0.3333, 0.0666], ["C", 0.5, 0.6667, 0.0666], ["C", 0.5, 0.1667, 0.0666], ["C", 0.6667, 0.5, 0.0666], ["C", 0.8333, 0.8333, 0.0666], ["C", 0.6667, 1.0, 0.0666], ["C", 0.8333, 0.3333, 0.0666], ["C", 0.0, 0.6667, 0.0666], ["C", 0.0, 0.1667, 0.0666], ["Si", 0.1667, 0.5, 0.1068], ["Si", 0.3333, 0.8333, 0.1068], ["Si", 0.1667, 1.0, 0.1068], ["Si", 0.3333, 0.3333, 0.1068], ["Si", 0.5, 0.6667, 0.1068], ["Si", 0.5, 0.1667, 0.1068], ["Si", 0.6667, 0.5, 0.1068], ["Si", 0.8333, 0.8333, 0.1068], ["Si", 0.6667, 1.0, 0.1068], ["Si", 0.8333, 0.3333, 0.1068], ["Si", 0.0, 0.6667, 0.1068], ["Si", 0.0, 0.1667, 0.1068], ["C", 0.1667, 0.6667, 0.1201], ["C", 0.3333, 0.0, 0.1201], ["C", 0.1667, 0.1667, 0.1201], ["C", 0.3333, 0.5, 0.1201], ["C", 0.5, 0.8333, 0.1201], ["C", 0.5, 0.3333, 0.1201], ["C", 0.6667, 0.6667, 0.1201], ["C", 0.8333, 0.0, 0.1201], ["C", 0.6667, 0.1667, 0.1201], ["C", 0.8333, 0.5, 0.1201], ["C", 0.0, 0.8333, 0.1201], ["C", 0.0, 0.3333, 0.1201], ["Si", 0.1667, 0.6667, 0.1602], ["Si", 0.3333, 0.0, 0.1602], ["Si", 0.1667, 0.1667, 0.1602], ["Si", 0.3333, 0.5, 0.1602], ["Si", 0.5, 0.8333, 0.1602], ["Si", 0.5, 0.3333, 0.1602], ["Si", 0.6667, 0.6667, 0.1602], ["Si", 0.8333, 0.0, 0.1602], ["Si", 0.6667, 0.1667, 0.1602], ["Si", 0.8333, 0.5, 0.1602], ["Si", 0.0, 0.8333, 0.1602], ["Si", 0.0, 0.3333, 0.1602], ["C", 1.0, 0.5, 0.1734], ["C", 0.1667, 0.8333, 0.1734], ["C", 0.0, 0.0, 0.1734], ["C", 0.1667, 0.3333, 0.1734], ["C", 0.3333, 0.6667, 0.1734], ["C", 0.3333, 0.1667, 0.1734], ["C", 0.5, 0.5, 0.1734], ["C", 0.6667, 0.8333, 0.1734], ["C", 0.5, 1.0, 0.1734], ["C", 0.6667, 0.3333, 0.1734], ["C", 0.8333, 0.6667, 0.1734], ["C", 0.8333, 0.1667, 0.1734], ["Si", 1.0, 0.5, 0.2135], ["Si", 0.1667, 0.8333, 0.2135], ["Si", 0.0, 0.0, 0.2135], ["Si", 0.1667, 0.3333, 0.2135], ["Si", 0.3333, 0.6667, 0.2135], ["Si", 0.3333, 0.1667, 0.2135], ["Si", 0.5, 0.5, 0.2135], ["Si", 0.6667, 0.8333, 0.2135], ["Si", 0.5, 1.0, 0.2135], ["Si", 0.6667, 0.3333, 0.2135], ["Si", 0.8333, 0.6667, 0.2135], ["Si", 0.8333, 0.1667, 0.2135], ["C", 0.1667, 0.6667, 0.2269], ["C", 0.3333, 0.0, 0.2269], ["C", 0.1667, 0.1667, 0.2269], ["C", 0.3333, 0.5, 0.2269], ["C", 0.5, 0.8333, 0.2269], ["C", 0.5, 0.3333, 0.2269], ["C", 0.6667, 0.6667, 0.2269], ["C", 0.8333, 0.0, 0.2269], ["C", 0.6667, 0.1667, 0.2269], ["C", 0.8333, 0.5, 0.2269], ["C", 0.0, 0.8333, 0.2269], ["C", 0.0, 0.3333, 0.2269], ["H", 0.1667, 0.6667, 0.2496], ["H", 0.3333, 0.0, 0.2496], ["H", 0.1667, 0.1667, 0.2496], ["H", 0.3333, 0.5, 0.2496], ["H", 0.5, 0.8333, 0.2496], ["H", 0.5, 0.3333, 0.2496], ["H", 0.6667, 0.6667, 0.2496], ["H", 0.8333, 0.0, 0.2496], ["H", 0.6667, 0.1667, 0.2496], ["H", 0.8333, 0.5, 0.2496], ["H", 0.0, 0.8333, 0.2496], ["H", 0.0, 0.3333, 0.2496], ["O", 0.4375, 0.2378, 0.6687], ["Y", 0.0829, 0.5306, 0.7624], ["Y", 0.0918, 0.5053, 0.8685], ["Y", 0.8134, 0.4443, 0.6441], ["O", 0.3901, 0.7445, 0.9095], ["N", 0.7241, 0.8525, 0.6216], ["Y", 0.922, 0.0868, 0.7634], ["O", 0.711, 0.8581, 0.7649], ["O", 0.8422, 0.6809, 0.9659], ["Y", 0.1763, 0.6837, 0.9406], ["N", 0.9505, 0.8688, 0.7285], ["O", 0.0073, 0.5134, 0.6153], ["O", 0.5688, 0.3838, 0.7622], ["O", 0.308, 0.4949, 0.8624], ["Y", 0.6908, 0.555, 0.9367], ["O", 0.1704, 0.3318, 0.9635], ["O", 0.14, 0.1029, 0.7706], ["Y", 0.4634, 0.7843, 0.7701], ["Y", 0.5461, 0.3354, 0.7093], ["O", 0.9927, 0.684, 0.6647], ["Y", 0.9146, 0.6438, 0.7088], ["O", 0.9643, 0.3673, 0.6643], ["Y", 0.8688, 0.0932, 0.8733], ["Y", 0.8574, 0.2835, 0.7098], ["O", 0.4827, 0.207, 0.8657], ["N", 0.0964, 0.5264, 0.8151], ["O", 0.4983, 0.6964, 0.8123], ["O", 0.1184, 0.4786, 0.9133], ["Y", 0.7587, 0.65, 0.7669], ["Y", 0.3532, 0.5145, 0.9315], ["O", 0.2683, 0.7841, 0.7543], ["O", 0.5766, 0.6286, 0.907], ["O", 0.168, 0.8564, 0.6171], ["O", 0.7661, 0.427, 0.6905], ["O", 0.0883, 0.5161, 0.7153], ["O", 0.1704, 0.8463, 0.9649], ["N", 0.8869, 0.2866, 0.7636], ["O", 0.5014, 0.9826, 0.6163], ["N", 0.3077, 0.3249, 0.7175], ["O", 0.2323, 0.9343, 0.8237], ["Y", 0.6397, 0.2138, 0.769], ["Y", 0.1065, 0.062, 0.8195], ["O", 0.3187, 0.1638, 0.9647], ["Y", 0.2945, 0.4994, 0.8152], ["O", 0.3358, 0.2996, 0.9143], ["Y", 0.7276, 0.3776, 0.8646], ["Y", 0.3736, 0.0444, 0.6429], ["O", 0.1514, 0.3139, 0.6179], ["O", 0.9892, 0.9999, 0.9664], ["O", 0.0955, 0.1138, 0.8678], ["Y", 0.9661, 0.8362, 0.6369], ["Y", 0.3096, 0.5337, 0.7125], ["O", 0.6647, 0.8254, 0.9652], ["Y", 0.1329, 0.1477, 0.9384], ["Y", 0.7307, 0.8731, 0.8154], ["N", 0.5182, 0.0264, 0.959], ["Y", 0.7364, 0.8486, 0.7162], ["N", 0.8887, 0.3043, 0.8667], ["Y", 0.3367, 0.32, 0.7639], ["Y", 0.0369, 0.7153, 0.8245], ["O", 0.3268, 0.178, 0.6145], ["Y", 0.1549, 0.5987, 0.6524], ["Y", 0.9476, 0.1656, 0.6495], ["Y", 0.49, 0.0438, 0.8342], ["O", 0.3341, 0.6583, 0.965], ["Y", 0.3453, 0.3552, 0.6455], ["O", 0.5005, 0.5013, 0.9643], ["O", 0.6768, 0.2643, 0.8199], ["O", 0.0834, 0.0547, 0.6579], ["N", 0.5994, 0.1576, 0.7233], ["N", 0.8952, 0.7946, 0.8057], ["Y", 0.4977, 0.7128, 0.8735], ["O", 0.4911, 0.7692, 0.722], ["O", 0.6927, 0.612, 0.7194], ["Y", 0.889, 0.3367, 0.928], ["O", 0.3406, 0.5592, 0.6663], ["O", 0.3171, 0.6664, 0.6154], ["O", 0.8281, 0.1737, 0.6151], ["O", 0.9509, 0.6348, 0.7578], ["Y", 0.1276, 0.8893, 0.7576], ["Y", 0.3225, 0.2819, 0.8679], ["N", 0.9891, 0.4961, 0.9619], ["O", 0.5339, 0.996, 0.7908], ["O", 0.8321, 0.1038, 0.9195], ["O", 0.2959, 0.2939, 0.8174], ["N", 0.8871, 0.0893, 0.7017], ["O", 0.2536, 0.9997, 0.7201], ["O", 0.3025, 0.5178, 0.7659], ["O", 0.4936, 0.5066, 0.6163], ["O", 0.369, 0.8588, 0.6684], ["Y", 0.4942, 0.1981, 0.9361], ["O", 0.6567, 0.3477, 0.9651], ["Y", 0.8953, 0.2923, 0.8148], ["Y", 0.5052, 0.7886, 0.6411], ["Y", 0.6052, 0.9161, 0.9331], ["N", 0.6401, 0.9379, 0.8569], ["O", 0.8252, 0.6335, 0.6155], ["O", 0.9453, 0.5982, 0.8635], ["Y", 0.4116, 0.9344, 0.7135], ["Y", 0.118, 0.0883, 0.7043], ["N", 0.9167, 0.0968, 0.8118], ["O", 0.6464, 0.3126, 0.6151], ["O", 0.7068, 0.3766, 0.9115]]}, "structure_after_r2scan": {"lattice_angstrom": [[9.228, 5.328, 0.0], [-9.228, 5.328, 0.0], [0.0, 0.0, 47.166]], "sites_fractional": [["Si", 0.9994, 0.5003, 0.5803], ["Si", 0.1736, 0.8382, 0.5818], ["Si", 0.9991, 0.0008, 0.5739], ["Si", 0.1637, 0.3347, 0.5831], ["Si", 0.3305, 0.6647, 0.581], ["Si", 0.335, 0.1692, 0.5805], ["Si", 0.5003, 0.5035, 0.582], ["Si", 0.6848, 0.8395, 0.5859], ["Si", 0.5044, 0.9964, 0.5812], ["Si", 0.6585, 0.3259, 0.5811], ["Si", 0.825, 0.6526, 0.5819], ["Si", 0.8323, 0.1735, 0.5816], ["C", 0.1665, 0.6696, 0.5678], ["C", 0.3372, 0.0022, 0.568], ["C", 0.1667, 0.1683, 0.568], ["C", 0.3307, 0.4983, 0.5683], ["C", 0.5051, 0.8297, 0.5694], ["C", 0.4984, 0.3359, 0.5674], ["C", 0.6693, 0.6686, 0.5689], ["C", 0.835, 0.0053, 0.5678], ["C", 0.6646, 0.1641, 0.5671], ["C", 0.8298, 0.4935, 0.5674], ["C", 0.9982, 0.83, 0.5697], ["C", 0.0014, 0.335, 0.5677], ["Si", 0.1672, 0.6675, 0.5278], ["Si", 0.3349, 0.0003, 0.5279], ["Si", 0.167, 0.1681, 0.5271], ["Si", 0.3325, 0.4996, 0.5282], ["Si", 0.5017, 0.832, 0.5287], ["Si", 0.5002, 0.334, 0.5278], ["Si", 0.6663, 0.6668, 0.5286], ["Si", 0.8324, 0.0008, 0.5272], ["Si", 0.6663, 0.1664, 0.5277], ["Si", 0.8317, 0.498, 0.5278], ["Si", 0.9993, 0.8319, 0.5274], ["Si", 0.0005, 0.3339, 0.5279], ["C", 0.1667, 0.5, 0.5144], ["C", 0.3333, 0.8333, 0.5144], ["C", 0.1667, 1.0, 0.5144], ["C", 0.3333, 0.3333, 0.5144], ["C", 0.5, 0.6667, 0.5144], ["C", 0.5, 0.1667, 0.5144], ["C", 0.6667, 0.5, 0.5144], ["C", 0.8333, 0.8333, 0.5144], ["C", 0.6667, 1.0, 0.5144], ["C", 0.8333, 0.3333, 0.5144], ["C", 0.0, 0.6667, 0.5144], ["C", 0.0, 0.1667, 0.5144], ["Si", 0.1667, 0.5, 0.4742], ["Si", 0.3333, 0.8333, 0.4742], ["Si", 0.1667, 1.0, 0.4742], ["Si", 0.3333, 0.3333, 0.4742], ["Si", 0.5, 0.6667, 0.4742], ["Si", 0.5, 0.1667, 0.4742], ["Si", 0.6667, 0.5, 0.4742], ["Si", 0.8333, 0.8333, 0.4742], ["Si", 0.6667, 1.0, 0.4742], ["Si", 0.8333, 0.3333, 0.4742], ["Si", 0.0, 0.6667, 0.4742], ["Si", 0.0, 0.1667, 0.4742], ["C", 0.1667, 0.6667, 0.4609], ["C", 0.3333, 0.0, 0.4609], ["C", 0.1667, 0.1667, 0.4609], ["C", 0.3333, 0.5, 0.4609], ["C", 0.5, 0.8333, 0.4609], ["C", 0.5, 0.3333, 0.4609], ["C", 0.6667, 0.6667, 0.4609], ["C", 0.8333, 0.0, 0.4609], ["C", 0.6667, 0.1667, 0.4609], ["C", 0.8333, 0.5, 0.4609], ["C", 0.0, 0.8333, 0.4609], ["C", 0.0, 0.3333, 0.4609], ["Si", 0.1667, 0.6667, 0.4209], ["Si", 0.3333, 0.0, 0.4209], ["Si", 0.1667, 0.1667, 0.4209], ["Si", 0.3333, 0.5, 0.4209], ["Si", 0.5, 0.8333, 0.4209], ["Si", 0.5, 0.3333, 0.4209], ["Si", 0.6667, 0.6667, 0.4209], ["Si", 0.8333, 0.0, 0.4209], ["Si", 0.6667, 0.1667, 0.4209], ["Si", 0.8333, 0.5, 0.4209], ["Si", 0.0, 0.8333, 0.4209], ["Si", 0.0, 0.3333, 0.4209], ["C", 1.0, 0.5, 0.4076], ["C", 0.1667, 0.8333, 0.4076], ["C", 0.0, 0.0, 0.4076], ["C", 0.1667, 0.3333, 0.4076], ["C", 0.3333, 0.6667, 0.4076], ["C", 0.3333, 0.1667, 0.4076], ["C", 0.5, 0.5, 0.4076], ["C", 0.6667, 0.8333, 0.4076], ["C", 0.5, 1.0, 0.4076], ["C", 0.6667, 0.3333, 0.4076], ["C", 0.8333, 0.6667, 0.4076], ["C", 0.8333, 0.1667, 0.4076], ["Si", 1.0, 0.5, 0.3675], ["Si", 0.1667, 0.8333, 0.3675], ["Si", 0.0, 0.0, 0.3675], ["Si", 0.1667, 0.3333, 0.3675], ["Si", 0.3333, 0.6667, 0.3675], ["Si", 0.3333, 0.1667, 0.3675], ["Si", 0.5, 0.5, 0.3675], ["Si", 0.6667, 0.8333, 0.3675], ["Si", 0.5, 1.0, 0.3675], ["Si", 0.6667, 0.3333, 0.3675], ["Si", 0.8333, 0.6667, 0.3675], ["Si", 0.8333, 0.1667, 0.3675], ["C", 0.1667, 0.6667, 0.3541], ["C", 0.3333, 0.0, 0.3541], ["C", 0.1667, 0.1667, 0.3541], ["C", 0.3333, 0.5, 0.3541], ["C", 0.5, 0.8333, 0.3541], ["C", 0.5, 0.3333, 0.3541], ["C", 0.6667, 0.6667, 0.3541], ["C", 0.8333, 0.0, 0.3541], ["C", 0.6667, 0.1667, 0.3541], ["C", 0.8333, 0.5, 0.3541], ["C", 0.0, 0.8333, 0.3541], ["C", 0.0, 0.3333, 0.3541], ["H", 0.1667, 0.6667, 0.3314], ["H", 0.3333, 0.0, 0.3314], ["H", 0.1667, 0.1667, 0.3314], ["H", 0.3333, 0.5, 0.3314], ["H", 0.5, 0.8333, 0.3314], ["H", 0.5, 0.3333, 0.3314], ["H", 0.6667, 0.6667, 0.3314], ["H", 0.8333, 0.0, 0.3314], ["H", 0.6667, 0.1667, 0.3314], ["H", 0.8333, 0.5, 0.3314], ["H", 0.0, 0.8333, 0.3314], ["H", 0.0, 0.3333, 0.3314], ["Si", 0.9957, 0.5014, 0.9975], ["Si", 0.1676, 0.8358, 0.9989], ["Si", 0.9989, 0.997, 0.0006], ["Si", 0.1677, 0.3316, 0.999], ["Si", 0.3326, 0.6643, 0.0], ["Si", 0.3293, 0.1635, 0.9999], ["Si", 0.5008, 0.4995, 0.9997], ["Si", 0.6632, 0.8282, 0.9995], ["Si", 0.5018, 0.0012, 0.9958], ["Si", 0.6653, 0.3382, 0.0002], ["Si", 0.8364, 0.6705, 1.0], ["Si", 0.8328, 0.1659, 0.0074], ["C", 0.1656, 0.6661, 0.0125], ["C", 0.3363, 0.0007, 0.0123], ["C", 0.1649, 0.166, 0.0135], ["C", 0.3329, 0.498, 0.0129], ["C", 0.4992, 0.8343, 0.0121], ["C", 0.4968, 0.3316, 0.0133], ["C", 0.6665, 0.6657, 0.0135], ["C", 0.8304, 0.9971, 0.0135], ["C", 0.6658, 0.1683, 0.0123], ["C", 0.8323, 0.501, 0.0133], ["C", 0.0018, 0.8341, 0.0139], ["C", 0.0013, 0.3343, 0.0123], ["Si", 0.1661, 0.6669, 0.0526], ["Si", 0.334, 0.9994, 0.0525], ["Si", 0.167, 0.1666, 0.0532], ["Si", 0.3335, 0.4993, 0.053], ["Si", 0.499, 0.8335, 0.0525], ["Si", 0.4993, 0.3334, 0.0532], ["Si", 0.6661, 0.666, 0.0531], ["Si", 0.8326, 0.9987, 0.0541], ["Si", 0.6654, 0.1667, 0.0536], ["Si", 0.8334, 0.5008, 0.053], ["Si", 0.0009, 0.8333, 0.0533], ["Si", 0.001, 0.3343, 0.0536], ["C", 0.1667, 0.5, 0.0666], ["C", 0.3333, 0.8333, 0.0666], ["C", 0.1667, 1.0, 0.0666], ["C", 0.3333, 0.3333, 0.0666], ["C", 0.5, 0.6667, 0.0666], ["C", 0.5, 0.1667, 0.0666], ["C", 0.6667, 0.5, 0.0666], ["C", 0.8333, 0.8333, 0.0666], ["C", 0.6667, 1.0, 0.0666], ["C", 0.8333, 0.3333, 0.0666], ["C", 0.0, 0.6667, 0.0666], ["C", 0.0, 0.1667, 0.0666], ["Si", 0.1667, 0.5, 0.1068], ["Si", 0.3333, 0.8333, 0.1068], ["Si", 0.1667, 1.0, 0.1068], ["Si", 0.3333, 0.3333, 0.1068], ["Si", 0.5, 0.6667, 0.1068], ["Si", 0.5, 0.1667, 0.1068], ["Si", 0.6667, 0.5, 0.1068], ["Si", 0.8333, 0.8333, 0.1068], ["Si", 0.6667, 1.0, 0.1068], ["Si", 0.8333, 0.3333, 0.1068], ["Si", 0.0, 0.6667, 0.1068], ["Si", 0.0, 0.1667, 0.1068], ["C", 0.1667, 0.6667, 0.1201], ["C", 0.3333, 0.0, 0.1201], ["C", 0.1667, 0.1667, 0.1201], ["C", 0.3333, 0.5, 0.1201], ["C", 0.5, 0.8333, 0.1201], ["C", 0.5, 0.3333, 0.1201], ["C", 0.6667, 0.6667, 0.1201], ["C", 0.8333, 0.0, 0.1201], ["C", 0.6667, 0.1667, 0.1201], ["C", 0.8333, 0.5, 0.1201], ["C", 0.0, 0.8333, 0.1201], ["C", 0.0, 0.3333, 0.1201], ["Si", 0.1667, 0.6667, 0.1602], ["Si", 0.3333, 0.0, 0.1602], ["Si", 0.1667, 0.1667, 0.1602], ["Si", 0.3333, 0.5, 0.1602], ["Si", 0.5, 0.8333, 0.1602], ["Si", 0.5, 0.3333, 0.1602], ["Si", 0.6667, 0.6667, 0.1602], ["Si", 0.8333, 0.0, 0.1602], ["Si", 0.6667, 0.1667, 0.1602], ["Si", 0.8333, 0.5, 0.1602], ["Si", 0.0, 0.8333, 0.1602], ["Si", 0.0, 0.3333, 0.1602], ["C", 1.0, 0.5, 0.1734], ["C", 0.1667, 0.8333, 0.1734], ["C", 0.0, 0.0, 0.1734], ["C", 0.1667, 0.3333, 0.1734], ["C", 0.3333, 0.6667, 0.1734], ["C", 0.3333, 0.1667, 0.1734], ["C", 0.5, 0.5, 0.1734], ["C", 0.6667, 0.8333, 0.1734], ["C", 0.5, 1.0, 0.1734], ["C", 0.6667, 0.3333, 0.1734], ["C", 0.8333, 0.6667, 0.1734], ["C", 0.8333, 0.1667, 0.1734], ["Si", 1.0, 0.5, 0.2135], ["Si", 0.1667, 0.8333, 0.2135], ["Si", 0.0, 0.0, 0.2135], ["Si", 0.1667, 0.3333, 0.2135], ["Si", 0.3333, 0.6667, 0.2135], ["Si", 0.3333, 0.1667, 0.2135], ["Si", 0.5, 0.5, 0.2135], ["Si", 0.6667, 0.8333, 0.2135], ["Si", 0.5, 1.0, 0.2135], ["Si", 0.6667, 0.3333, 0.2135], ["Si", 0.8333, 0.6667, 0.2135], ["Si", 0.8333, 0.1667, 0.2135], ["C", 0.1667, 0.6667, 0.2269], ["C", 0.3333, 0.0, 0.2269], ["C", 0.1667, 0.1667, 0.2269], ["C", 0.3333, 0.5, 0.2269], ["C", 0.5, 0.8333, 0.2269], ["C", 0.5, 0.3333, 0.2269], ["C", 0.6667, 0.6667, 0.2269], ["C", 0.8333, 0.0, 0.2269], ["C", 0.6667, 0.1667, 0.2269], ["C", 0.8333, 0.5, 0.2269], ["C", 0.0, 0.8333, 0.2269], ["C", 0.0, 0.3333, 0.2269], ["H", 0.1667, 0.6667, 0.2496], ["H", 0.3333, 0.0, 0.2496], ["H", 0.1667, 0.1667, 0.2496], ["H", 0.3333, 0.5, 0.2496], ["H", 0.5, 0.8333, 0.2496], ["H", 0.5, 0.3333, 0.2496], ["H", 0.6667, 0.6667, 0.2496], ["H", 0.8333, 0.0, 0.2496], ["H", 0.6667, 0.1667, 0.2496], ["H", 0.8333, 0.5, 0.2496], ["H", 0.0, 0.8333, 0.2496], ["H", 0.0, 0.3333, 0.2496], ["O", 0.4505, 0.2416, 0.6689], ["Y", 0.0823, 0.5068, 0.7635], ["Y", 0.0968, 0.4869, 0.8697], ["Y", 0.8116, 0.4114, 0.644], ["O", 0.3983, 0.7353, 0.9095], ["N", 0.7279, 0.869, 0.622], ["Y", 0.9284, 0.0528, 0.7657], ["O", 0.7052, 0.8326, 0.7682], ["O", 0.8406, 0.6778, 0.9659], ["Y", 0.1781, 0.6771, 0.9402], ["N", 0.9409, 0.8628, 0.7349], ["O", 0.0006, 0.503, 0.6148], ["O", 0.5758, 0.3729, 0.7629], ["O", 0.3088, 0.4769, 0.8636], ["Y", 0.6945, 0.5405, 0.9373], ["O", 0.1689, 0.3277, 0.9637], ["O", 0.1544, 0.079, 0.774], ["Y", 0.462, 0.7668, 0.7728], ["Y", 0.5535, 0.3254, 0.7104], ["O", 0.0029, 0.6494, 0.6652], ["Y", 0.9221, 0.6164, 0.7086], ["O", 0.9524, 0.3236, 0.6642], ["Y", 0.8799, 0.0781, 0.8749], ["Y", 0.8544, 0.2522, 0.7102], ["O", 0.489, 0.1899, 0.8678], ["N", 0.0958, 0.5046, 0.8158], ["O", 0.4945, 0.6834, 0.8167], ["O", 0.1242, 0.4677, 0.9144], ["Y", 0.7691, 0.641, 0.7671], ["Y", 0.3578, 0.5075, 0.9323], ["O", 0.2646, 0.7591, 0.7571], ["O", 0.5765, 0.6046, 0.906], ["O", 0.1803, 0.8575, 0.6167], ["O", 0.7734, 0.4036, 0.6918], ["O", 0.0872, 0.4846, 0.7165], ["O", 0.1726, 0.8392, 0.9646], ["N", 0.8883, 0.2579, 0.7645], ["O", 0.5028, 0.9814, 0.6157], ["N", 0.2991, 0.2959, 0.7201], ["O", 0.2385, 0.9127, 0.8279], ["Y", 0.6447, 0.198, 0.7705], ["Y", 0.118, 0.0443, 0.8221], ["O", 0.3178, 0.1592, 0.965], ["Y", 0.2955, 0.4802, 0.8166], ["O", 0.3377, 0.2895, 0.9154], ["Y", 0.7348, 0.3611, 0.8658], ["Y", 0.3852, 0.0463, 0.6434], ["O", 0.1605, 0.329, 0.6183], ["O", 0.9914, 0.9963, 0.9668], ["O", 0.1063, 0.1014, 0.8695], ["Y", 0.9872, 0.8088, 0.6394], ["Y", 0.3095, 0.5109, 0.7146], ["O", 0.6643, 0.8241, 0.9653], ["Y", 0.1246, 0.1433, 0.938], ["Y", 0.734, 0.8511, 0.8177], ["N", 0.5247, 0.0226, 0.9591], ["Y", 0.7287, 0.8231, 0.717], ["N", 0.8952, 0.2863, 0.8671], ["Y", 0.3419, 0.2998, 0.7662], ["Y", 0.0428, 0.6959, 0.8264], ["O", 0.3261, 0.1734, 0.6148], ["Y", 0.1435, 0.5286, 0.6498], ["Y", 0.9101, 0.1039, 0.6486], ["Y", 0.4967, 0.0277, 0.8364], ["O", 0.3334, 0.6531, 0.9651], ["Y", 0.3533, 0.3514, 0.6445], ["O", 0.5047, 0.4991, 0.9646], ["O", 0.6823, 0.2467, 0.8213], ["O", 0.0774, 0.0297, 0.6581], ["N", 0.5949, 0.1413, 0.7252], ["N", 0.8959, 0.768, 0.8075], ["Y", 0.5015, 0.6973, 0.8738], ["O", 0.488, 0.7489, 0.7246], ["O", 0.7011, 0.5954, 0.7177], ["Y", 0.8973, 0.328, 0.9298], ["O", 0.3421, 0.5404, 0.6682], ["O", 0.3155, 0.6592, 0.6157], ["O", 0.8302, 0.1856, 0.6154], ["O", 0.9534, 0.6138, 0.7565], ["Y", 0.1286, 0.8676, 0.7578], ["Y", 0.3321, 0.2711, 0.8696], ["N", 0.9901, 0.4947, 0.962], ["O", 0.5336, 0.9814, 0.7923], ["O", 0.8576, 0.1001, 0.9212], ["O", 0.3022, 0.2778, 0.819], ["N", 0.8685, 0.0518, 0.6985], ["O", 0.225, 0.9436, 0.7162], ["O", 0.3064, 0.4981, 0.7677], ["O", 0.4964, 0.5104, 0.6163], ["O", 0.4162, 0.8868, 0.6696], ["Y", 0.4904, 0.1881, 0.9365], ["O", 0.6523, 0.3413, 0.9655], ["Y", 0.8975, 0.2675, 0.8158], ["Y", 0.504, 0.7881, 0.6409], ["Y", 0.6117, 0.9145, 0.9329], ["N", 0.6521, 0.9251, 0.8593], ["O", 0.8256, 0.631, 0.6162], ["O", 0.952, 0.5806, 0.8653], ["Y", 0.4156, 0.9177, 0.7146], ["Y", 0.1104, 0.0635, 0.7044], ["N", 0.9243, 0.0729, 0.8137], ["O", 0.6392, 0.3084, 0.6151], ["O", 0.7129, 0.3595, 0.9122]]}, "definitions": "The barrier for holes is the channel's valence edge less the insulator's, and that for electrons is the insulator's conduction edge less the channel's. By our own rule, the glass's valence edge passes over one filled level for every 20 anions, which in oxides usually puts it 0.2 to 0.7 eV under the highest, and with nitrogen can put it further. Its conduction edge passes over up to as many empty levels that are spread over fewer than ten atoms.", "run_times": ["r²SCAN and HSE06 on the channel's crystal (8 atoms): 8 s on 16 vCPUs (Intel Xeon).", "melt, quench and vibrations of the glass with PET-MAD, 6 runs (97 atoms): 2,168 to 2,797 s each on 4 vCPUs (AMD EPYC).", "r²SCAN relaxation of the glass in the DFT code, 6 runs (97 atoms): 116 to 589 s each on 16 vCPUs (AMD EPYC, Intel Xeon).", "levels of the glass in the DFT code, once with HSE06 and twice with dielectric-dependent PBE0, 6 runs (97 atoms): 223 to 347 s each on 16 vCPUs (AMD EPYC).", "melt and quench of the insulator on the channel with PET-MAD, 10 runs (271 atoms): 733 to 3,732 s each on 16 vCPUs (AMD EPYC, Intel Xeon).", "r²SCAN relaxation of the stack in the DFT code, 10 runs (367 atoms): 246 to 896 s each on 16 vCPUs (Intel Xeon)."]}